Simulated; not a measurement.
{"property": "core-level binding energies and their shifts (XPS)", "surface": "bare Al(111)", "species": "What this step leaves on the surface.", "step": "Further dissociation, on bare Al(111): first WF₆ dissociates at its bond to F; and in this step the fragment gives F to the face", "equation": "WF₅* → WF₄* + F*", "notation": "A star marks what is bound to the surface.", "molecules": ["WF₆, tungsten hexafluoride"], "structure_from": "r²SCAN+rVV10 in our DFT code relaxed it, after a search with a learned potential. Nothing here shows that the step occurs, and the product may have lower forms.", "series": ["Core levels after a step on several surfaces: first WF₆ dissociates at its bond to F; and in this step the fragment gives F to the face, changing the surface", "Core levels after a step on bare Al(111): first WL₆ dissociates at its bond to L; and in this step the fragment gives L to the face, changing the ligand L", "Core levels after a step on bare Al(111): WF₆ loses one F after another, the first as it arrives from the gas, changing the number of ligands already lost"], "slab": "The slab was cut from the bulk crystal, with 4 atomic layers. The lowest 2 are held at the bulk's places. Here its cell has 64 Al, W and 6 F in all, on 1.10 nm², which makes 0.91 of the added species per nm².", "definition": "A binding energy is the energy that takes one electron out of that atom's core shell, with the other electrons relaxed and the nuclei held, as in the main line of an X-ray photoelectron spectrum (XPS). It counts from the Fermi level. For a shift from a gas, the clean face's work function is added. A shift is this line less the other, so that a positive one is a higher binding energy. Its initial-state part is the change in the depth of the shell's Kohn–Sham level without a hole, and its final-state part is the rest, which is negative where the hole is better screened. Satellites, multiplets and vibrations are left out.", "method": "Plane-wave PAW DFT in VASP 6.6.1, in r²SCAN, RPBE and PBEsol, all on that one structure, with a cutoff of 450 eV, real-space projectors, Gaussian smearing of 0.15 eV, a Γ-centred 3×3 mesh, and the Coulomb kernel cut off across the vacuum. The PAW files are Al_GW, W_sv_GW and F. Each energy is the difference of two self-consistent total energies, with and without the hole (ΔSCF). The hole is spherical and has no spin, and the rest of the core is frozen. The runs are spin-polarised, with a free moment. The electron goes to the Fermi level. Our own classical correction, for a charge and its mirror image with the calculated dipole, takes out the repulsion of the hole's periodic images. Where a run lost the species' moment, it was started again with a moment held at first and then freed, and the lower state is used, unless that start failed or strongly magnetised the slab. Charges are Bader's, from critic2, and count the hole's own. They're only a rough guide to a shift, since a hole makes its atom's basin swell, and the border between two atoms of one element moves easily. So a species' gain of Bader electrons overstates what the hole draws from the slab, most of all where its atom is bonded to the surface. A bond here is a distance within about 0.4 Å of the sum of two covalent radii.", "scale": "The calculation gives only differences, so each functional is made to match one measured line of each element, which no shift depends on: W 4f7/2 at 31.4 eV from the Fermi level in tungsten (as given by the X-Ray Data Booklet); F 1s at 694.31 eV in HF gas (as given by Beach, 1985); Al 2p3/2 at 72.7 eV from the Fermi level in aluminium (as given by Preobrajenski et al., 2021).", "known_errors": "Our lab check was on faces of metals, clean and with atoms or small molecules. r²SCAN missed 19 measured shifts of the substrate's own top atoms by 0.07 eV on average, or 20% of their mean size (RPBE by 0.06 eV and PBEsol by 0.06 eV), and by 0.1 at most, and had the right sign in 15 of the 15 of 0.2 eV or more. It missed 34 binding energies by 0.20 eV on average, or 0.05% (RPBE by 0.26 eV and PBEsol by 0.27 eV), and by 0.7 at most. In a change of those from one species or surface to another it missed by 0.29 eV, or 23% of the changes' mean size. That met our own marks. It had no case like this one, with such a species on this sort of substrate, so these values' errors may be larger. A transition metal's own line in a compound is less sure: r²SCAN missed 6 measured shifts of Ti, Cr, Fe and Co between gases by 0.45 eV on average, or 18% (HSE06 by 0.30 eV). The scale of W is set in a metallic crystal, and carries over to other materials less well. On such scales r²SCAN's binding energies of gases were off from measurements by -0.1 to +0.1 eV for Sn, -1.2 to -0.3 eV for Ti, -1.1 to -0.3 eV for Cr, +0.3 to +0.4 eV for Fe and +0.2 to +0.9 eV for Co (at most 0.3%), and no other element was tested. A distance between such a line and another element's has that error too, and shifts between like compounds should be surer. On the molecules by which we chose the PAW files, r²SCAN's shifts differed on average from those of all-electron PySCF, whose whole core relaxes, by 0.07 eV for W (1%; 4 molecules; 0.03 eV in the final-state part alone), 0.03 eV for F (3%; 8 molecules; 0.01 eV in the final-state part alone) and 0.15 eV for Al (6%; 6 molecules; 0.09 eV in the final-state part alone). In tests on Al, Cu or Ru, a line moved by 0.02 eV on average and 0.07 at most with the holes twice as far apart, at the same coverage (6 holes, in PBEsol); by 0.01 eV on average and 0.02 at most with a finer k-mesh (6 holes, in PBEsol); by 0.04 eV on average and 0.14 at most with a cutoff of 600 eV and exact projectors (6 holes, in r²SCAN). At the top of a tall species the holes' distance moved one by 0.11 eV. No thicker slab of a metal was tested. No shift of a surface species from a free molecule was checked against measurements, and such a one also has the error of the face's vacuum level. The lines are for this coverage, and include the field of the species in the other cells. In three PBEsol tests outside metals, a quarter of the coverage moved a line by 0.14 to 0.37 eV, or 14 to 27% of the species' change to the vacuum level. A line also depends on its structure: bonds 0.02 Å shorter moved one molecule's Hf 4f by 0.22 eV.", "doubts_on_the_structure": ["The single point of the lowest product has a force of 0.44 eV/Å, where the run that made its structure had 0.02. That run had no spin, and the single point has moments."], "substrate": {"about": "Its own lines are of a hole in a supercell of 64 atoms of the bulk crystal, at the slab's calculated lattice. The scales' crystals have lattices of their own, so even a pure metal's line can differ a little from the one that sets its scale.", "binding_energy_eV": {"Al 2p3/2": {"r²SCAN": 72.65, "RPBE": 72.64, "PBEsol": 72.64}}, "clean_face's_work_function_eV": {"r²SCAN": 4.07, "RPBE": 3.97, "PBEsol": 4.1}, "work_function_with_the_species_in_r²SCAN_eV": 4.43}, "lines": [{"line": "W 4f7/2", "atom": "W1", "which_is": "W in F4W, bonded to 4 F, and to Al of the surface", "atoms_like_it_with_itself": 1, "bond_lengths_ang": {"F": [1.87, 2.03, 2.03, 2.08], "surface Al": [2.47]}, "height_over_the_clean_face's_outermost_heavy_atom_ang": 2.1, "doubt": "The atom has a moment, so its measured line is split by the hole's spin, and this is only about the mean of those parts.", "binding_energy_eV": {"r²SCAN": 31.94, "RPBE": 32.04, "PBEsol": 32.07}, "shifts": [{"from": "free WF6's W bonded to 6 F", "eV": {"r²SCAN": -9.86, "RPBE": -9.17, "PBEsol": -9.01}, "initial-state_part_in_r²SCAN_eV": -5.23, "final-state_part_in_r²SCAN_eV": -4.63}], "in_r²SCAN": {"bader_charge_without_and_with_the_hole_e": [0.32, 0.2], "species'_gain_of_bader_electrons_with_the_hole": 1.03, "moment_without_and_with_the_hole_muB": [0.86, 1.2], "correction_for_the_hole's_images_already_included_eV": 0.0}}, {"line": "F 1s", "atom": "F2", "which_is": "F, bonded to 2 Al of the surface", "atoms_like_it_with_itself": 2, "bond_lengths_ang": {"surface Al": [1.82, 1.91]}, "height_over_the_clean_face's_outermost_heavy_atom_ang": 1.8, "binding_energy_eV": {"r²SCAN": 685.94, "RPBE": 685.82, "PBEsol": 685.94}, "shifts": [{"from": "free WF6's F bonded to W", "eV": {"r²SCAN": -3.39, "RPBE": -3.36, "PBEsol": -3.3}, "initial-state_part_in_r²SCAN_eV": -1.07, "final-state_part_in_r²SCAN_eV": -2.32}], "in_r²SCAN": {"bader_charge_without_and_with_the_hole_e": [-0.97, -0.17], "species'_gain_of_bader_electrons_with_the_hole": 0.29, "range_of_the_like_atoms'_initial-state_shifts_from_this_one_eV": [0.0, 0.26], "correction_for_the_hole's_images_already_included_eV": -0.01}}, {"line": "F 1s", "atom": "F3", "which_is": "F in F4W, bonded to W, and to Al of the surface", "atoms_like_it_with_itself": 3, "bond_lengths_ang": {"W": [2.03], "surface Al": [1.89]}, "height_over_the_clean_face's_outermost_heavy_atom_ang": 2.1, "binding_energy_eV": {"r²SCAN": 685.47, "RPBE": 685.48, "PBEsol": 685.63}, "shifts": [{"from": "free WF6's F bonded to W", "eV": {"r²SCAN": -3.85, "RPBE": -3.7, "PBEsol": -3.62}, "initial-state_part_in_r²SCAN_eV": -1.15, "final-state_part_in_r²SCAN_eV": -2.7}], "in_r²SCAN": {"bader_charge_without_and_with_the_hole_e": [-0.83, -0.1], "species'_gain_of_bader_electrons_with_the_hole": 0.59, "range_of_the_like_atoms'_initial-state_shifts_from_this_one_eV": [-0.18, 0.23], "correction_for_the_hole's_images_already_included_eV": -0.01}}, {"line": "F 1s", "atom": "F4", "which_is": "F in F4W, bonded to W", "atoms_like_it_with_itself": 1, "bond_lengths_ang": {"W": [1.87]}, "height_over_the_clean_face's_outermost_heavy_atom_ang": 3.1, "binding_energy_eV": {"r²SCAN": 684.29, "RPBE": 684.43, "PBEsol": 684.54}, "shifts": [{"from": "free WF6's F bonded to W", "eV": {"r²SCAN": -5.04, "RPBE": -4.74, "PBEsol": -4.7}, "initial-state_part_in_r²SCAN_eV": -2.12, "final-state_part_in_r²SCAN_eV": -2.92}], "in_r²SCAN": {"bader_charge_without_and_with_the_hole_e": [-0.66, 0.0], "species'_gain_of_bader_electrons_with_the_hole": 0.72, "correction_for_the_hole's_images_already_included_eV": -0.03}}, {"line": "Al 2p3/2", "atom": "Al5", "which_is": "surface Al bonded to 3 Al, and to 3 F of the species", "atoms_like_it_with_itself": 1, "bond_lengths_ang": {"Al": [2.76, 2.8, 2.91], "species F": [1.79, 1.82, 1.82]}, "height_over_the_clean_face's_outermost_heavy_atom_ang": 1.2, "binding_energy_eV": {"r²SCAN": 74.62, "RPBE": 74.59, "PBEsol": 74.51}, "shifts": [{"from": "the substrate's own line", "eV": {"r²SCAN": 1.97, "RPBE": 1.95, "PBEsol": 1.86}, "initial-state_part_in_r²SCAN_eV": 1.38, "final-state_part_in_r²SCAN_eV": 0.59}], "in_r²SCAN": {"bader_charge_without_and_with_the_hole_e": [1.7, 1.19], "correction_for_the_hole's_images_already_included_eV": 0.0}}, {"line": "Al 2p3/2", "atom": "Al6", "which_is": "surface Al bonded to 9 Al, and to W of the species", "atoms_like_it_with_itself": 1, "bond_lengths_ang": {"Al": "2.76 to 2.92", "species W": [2.47]}, "height_over_the_clean_face's_outermost_heavy_atom_ang": -0.1, "binding_energy_eV": {"r²SCAN": 72.39, "RPBE": 72.45, "PBEsol": 72.46}, "shifts": [{"from": "the substrate's own line", "eV": {"r²SCAN": -0.26, "RPBE": -0.19, "PBEsol": -0.18}, "initial-state_part_in_r²SCAN_eV": -0.36, "final-state_part_in_r²SCAN_eV": 0.1}], "in_r²SCAN": {"bader_charge_without_and_with_the_hole_e": [0.81, -1.02], "correction_for_the_hole's_images_already_included_eV": 0.0}}, {"line": "Al 2p3/2", "atom": "Al7", "which_is": "surface Al bonded to 9 Al, and to F of the species", "atoms_like_it_with_itself": 2, "bond_lengths_ang": {"Al": "2.79 to 3.01", "species F": [1.89]}, "height_over_the_clean_face's_outermost_heavy_atom_ang": 0.2, "binding_energy_eV": {"r²SCAN": 73.28, "RPBE": 73.29, "PBEsol": 73.27}, "shifts": [{"from": "the substrate's own line", "eV": {"r²SCAN": 0.63, "RPBE": 0.65, "PBEsol": 0.63}, "initial-state_part_in_r²SCAN_eV": 0.52, "final-state_part_in_r²SCAN_eV": 0.11}], "in_r²SCAN": {"bader_charge_without_and_with_the_hole_e": [0.81, -0.51], "range_of_the_like_atoms'_initial-state_shifts_from_this_one_eV": [0.0, 0.17], "correction_for_the_hole's_images_already_included_eV": 0.0}}, {"line": "Al 2p3/2", "atom": "Al8", "which_is": "surface Al bonded to 8 Al, and to F of the species", "atoms_like_it_with_itself": 1, "bond_lengths_ang": {"Al": "2.77 to 2.92", "species F": [1.95]}, "height_over_the_clean_face's_outermost_heavy_atom_ang": 0.1, "binding_energy_eV": {"r²SCAN": 73.05, "RPBE": 73.1, "PBEsol": 73.08}, "shifts": [{"from": "the substrate's own line", "eV": {"r²SCAN": 0.4, "RPBE": 0.45, "PBEsol": 0.44}, "initial-state_part_in_r²SCAN_eV": 0.32, "final-state_part_in_r²SCAN_eV": 0.08}], "in_r²SCAN": {"bader_charge_without_and_with_the_hole_e": [0.62, -0.76], "correction_for_the_hole's_images_already_included_eV": 0.0}}, {"line": "Al 2p3/2", "atom": "Al9", "which_is": "surface Al bonded to 8 Al, and to F of the species", "atoms_like_it_with_itself": 1, "bond_lengths_ang": {"Al": "2.76 to 2.97", "species F": [1.93]}, "height_over_the_clean_face's_outermost_heavy_atom_ang": 0.0, "binding_energy_eV": {"r²SCAN": 73.3, "RPBE": 73.31, "PBEsol": 73.31}, "shifts": [{"from": "the substrate's own line", "eV": {"r²SCAN": 0.65, "RPBE": 0.67, "PBEsol": 0.66}, "initial-state_part_in_r²SCAN_eV": 0.68, "final-state_part_in_r²SCAN_eV": -0.03}], "in_r²SCAN": {"bader_charge_without_and_with_the_hole_e": [0.45, -0.71], "correction_for_the_hole's_images_already_included_eV": 0.0}}], "agreement_of_the_functionals": {"shifts_whose_sign_they_agree_on": 9, "shifts_whose_sign_they_disagree_on": 0, "their_mean_span": "0.20 eV, or 7% of the shifts' mean size"}, "clean_face's_top_atoms'_binding_energies_in_r²SCAN_eV": ["Al bonded to 9 Al, 0.0 Å deep: 72.58", "Al bonded to 12 Al, 2.3 Å deep: 72.63"], "structure": {"about": "In Å, with z along the outward normal. The atoms with lines are numbered, and the rest of the species and the slab's nearest atoms follow.", "cell_ang": [[11.281, 0.0, 0.0], [-5.641, 9.77, 0.0], [0.0, 0.0, 20.0]], "atoms": ["W1 0.00 0.00 0.00", "F2 -0.40 -4.46 -0.37", "F3 0.46 1.98 -0.02", "F4 -1.59 0.32 0.92", "Al5 0.00 -2.77 -0.94", "Al6 -0.99 -0.48 -2.21", "Al7 0.43 2.05 -1.91", "Al8 1.91 -0.32 -2.02", "Al9 3.18 -2.87 -2.12", "F 1.80 -3.07 -0.79", "F 2.00 -0.35 -0.07", "F -0.10 -1.97 0.66", "Al -0.92 -5.32 -2.00", "Al -0.95 -2.06 -4.47", "Al 1.80 -2.03 -4.37", "Al -2.44 -2.84 -2.23", "Al 3.29 2.08 -2.19", "Al 4.67 -0.45 -2.19", "Al -2.38 1.94 -2.20", "Al -2.38 0.38 -4.48", "Al 0.45 0.43 -4.44", "Al -1.00 4.48 -2.16", "Al 3.23 -4.47 -4.46", "Al 6.02 -2.86 -2.15", "Al -3.83 -0.45 -2.19", "Al 1.85 4.50 -2.15", "Al 4.64 -2.05 -4.48", "Al 3.25 0.41 -4.47", "Al -3.76 4.23 -2.31", "Al -0.96 2.82 -4.44", "Al 1.83 2.85 -4.44"]}, "run_times": ["the ground state of a slab in VASP, in PBEsol and then RPBE and then r²SCAN (71 atoms): 3,862 s on 16 vCPUs (AMD EPYC).", "the ground state of a slab in VASP, in r²SCAN and then RPBE and then PBEsol (71 atoms): 1,633 s on 16 vCPUs (AMD EPYC).", "a core hole of a slab in VASP, in PBEsol and then RPBE and then r²SCAN, 9 runs (71 atoms): 1,600 to 3,064 s each on 16 vCPUs (AMD EPYC, Intel Xeon).", "a core hole of a slab in VASP, in r²SCAN and then RPBE and then PBEsol (71 atoms): 939 s on 16 vCPUs (AMD EPYC)."]}